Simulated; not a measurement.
{"formula": "Zn2MoO4(SeO3)", "space_group": "P2_1", "property": "refractive index and optical absorption", "method": {"name": "r²SCAN by independent particles, moved to HSE06's gap, without excitons, local fields, phonons or spin–orbit coupling", "program": "dft", "known_error": "In our tests on 54 crystals with direct gaps over 1.2 eV, it missed the refractive index measured below the gap by 3% on average, while Abbe numbers were about a quarter too high, and absorption near the edge was often only half the measured."}, "notes": ["The onsets share the error of HSE06's gap. In our tests on 35 oxides of early transition metals to which it gave over 4 eV, HSE06's gap was always wider than the measured one, mostly an edge of absorption, by 1.0 eV on average.", "The remaining notes are on the crystal's structure and ground state.", "In a wide-gap oxide of Ti, V, Nb, Ta, Mo or W, the gap in r²SCAN is typically 0 to 15% below the measured edge of absorption, by our tests."], "values": {"refractive_index_at_long_wavelengths": 1.93, "electronic_permittivity": 3.74, "refractive_index_at_589_nm": 1.98, "refractive_index_at_589_nm_by_polarisation": {"along b": 1.97, "at 30° from c": 1.97, "at 22° from a": 1.99}, "birefringence_at_long_wavelengths": 0.016, "birefringence_at_589_nm": 0.018, "abbe_number": 31, "onset_of_direct_absorption_at_1_per_μm_eV": 5.36, "onset_above_band_gap_eV": 0.06, "onset_of_direct_absorption_at_10_per_μm_eV": 5.47, "direct_absorption_at_589_nm_per_μm": 0, "efficiency_of_an_ideal_solar_cell_0.5_μm_thick_by_direct_absorption_percent": 0.0}, "structure": {"cell": {"a": 5.147, "b": 8.314, "c": 7.232, "beta": 98.66}, "sites": [["Zn", "2a", 0.0342, 0, 0.2727], ["Zn", "2a", 0.4398, 0.1767, 0.985], ["Mo", "2a", 0.4274, 0.6648, 0.4836], ["Se", "2a", 0.0389, 0.8784, 0.8854], ["O", "2a", 0.1666, 0.3426, 0.9513], ["O", "2a", 0.2042, 0.6992, 0.8797], ["O", "2a", 0.2213, 0.5136, 0.552], ["O", "2a", 0.2518, 0.8459, 0.4498], ["O", "2a", 0.2592, 0.9774, 0.0489], ["O", "2a", 0.2942, 0.1871, 0.3385], ["O", "2a", 0.4784, 0.1088, 0.7328]], "relaxed_in": "r²SCAN", "starting_structure": "a measured one from the Crystallography Open Database"}, "ground_state": {"method": "r²SCAN", "program": "dft", "energy_above_hull_meV_per_atom": 0, "magnetic_order": "none"}, "notes_on_the_results": {"notes": ["Every transition is moved up by 1.14 eV, which makes the least direct gap 5.30 eV, as in HSE06. That is also its band gap.", "The transition across r²SCAN's least direct gap, at Γ, is forbidden or nearly so: its Kane energy 2|p|²/m is under 0.01 eV. The first transition at that point whose mean Kane energy is 1 eV or more lies 0.58 eV higher.", "The polarisations' onsets lie close together: their spread, from where one reaches 1 per μm to where all do, is 0.06 eV.", "Up to 12 eV, the mean ε₂, smoothed, has peaks of 4.4 at 6.1 eV and 4.9 at 8.6 eV."]}, "run_times": {"this_property": ["HSE06 single point with band energies (22 atoms, 20 k-points, bands at 2 k-points): 90 s on 16 vCPUs (Intel Xeon).", "r²SCAN single point with independent-particle optics, 2 runs (22 atoms, 60 k-points): 34 s (1 k-point for the optics, 49 empty bands) and 8.8 min (76 empty bands) on 4 vCPUs.", "Together these used 62 vCPU-minutes."]}}